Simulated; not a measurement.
{"material": "amorphous B₀.₆Al₀.₄O₁.₅ on monolayer WSe₂", "family": "amorphous insulators on monolayer channels", "design": {"channel": "WSe2", "host": "B", "guest": "Al", "share": 0.4, "nitrogen": 0}, "what": "band alignment of amorphous B₀.₆Al₀.₄O₁.₅ and monolayer WSe₂, as the mean of 16 stacks", "method": "A stack is periodic, with one perfect trigonal prismatic sheet of 12 formula units between the two faces of a film of the insulator. The film was melted and quenched alone by the learned potential PET-MAD, with every mass set to 25 u, and four hydrogens on each face, which extra anions balance (two H₂O in an oxide). Restraints kept it within 21 Å, the anions apart, and each hydrogen on an anion near its face. That potential, with D3's dispersion, laid the sheet on the film and set the stack's height. Then r²SCAN+rVV10 relaxed its atoms for up to about eight steps at Γ, and r²SCAN at one other k-point lined up the sheet and the film's middle by the potentials at their atoms. The insulator's edges are medians over 6 cells of the glass alone, which PET-MAD quenched and r²SCAN relaxed. They are from PBE0 with 1/ε∞ of exact exchange, in one snapshot of PET-MAD's zero-point and 300 K vibrations. The sheet is cut from the 2H crystal, as r²SCAN+rVV10 relaxes that. Its edges are the free sheet's in HSE06, each moved as spin–orbit coupling moves r²SCAN's. The code is our DFT code, but for the crystal, the spin–orbit shifts and the glass's ε∞, which are VASP's. The optical permittivity is from r²SCAN in VASP.", "check_against_measurements": {"summary": "This method failed its check, against 20 barriers for holes by photoemission on MoS₂ and WS₂ of one or more layers. A change of insulator was 1.31 eV off (root mean square), where 0.5 was allowed and predicting no change gives 1.28. The values were 1.0 eV off, and the worst, one each of TiO₂ and ZnO, 2.5 eV. Three changes of channel on silica were 0.95 eV off, against 0.57. Six conduction edges by internal photoemission were from 0.4 eV too low to 1.4 eV too high. These figures are from before hydrogen was tethered to the anions in the melt. The channel's gap, which the barrier for electrons subtracts, is unchecked, as are the density, the permittivity and the bonds.", "properties": {}}, "caveats": ["The barriers rest on the dipoles of the film's faces, which the potential and the assumed amount of hydrogen set, and the standard errors leave that out. The potential feels no long-range field, and nothing keeps a film unpolarised. So a stack's barriers are for the film's middle, between faces whose own can differ by 2 eV. An insulator that is grown on a sheet may meet it quite differently, and its screening of the sheet's gap isn't included.", "A stack has a gap if r²SCAN gives it over 0.3 eV at its one k-point. The others are averaged in, and the mean is unsound if they are the majority.", "By our own rule, a cell is partly crystallised if its cations' strongest Bragg peak is over half a perfect crystal's. Glassy ones have 0.15 to 0.4 of it, and some lie between.", "The hybrid's gaps of these glasses can miss those of real films by about 2 eV either way. Silica's is 9.9 eV against a measured 8.9 (Afanas'ev and Stesmans, 2000).", "The quick quench leaves defects in some films, such as molecules of water, or silicon with under four anions."], "percent_of_stacks_with_a_gap": 100.0, "channel_gap_ev": 1.763, "values": {"electron_barrier_ev": 2.21, "hole_barrier_ev": 4.847, "insulator_gap_ev": 8.82, "density_g_cm3": 2.106, "optical_permittivity": 2.21}, "standard_errors_of_sampling": {"electron_barrier_ev": 0.195, "hole_barrier_ev": 0.238, "insulator_gap_ev": 0.176, "density_g_cm3": 0.049, "optical_permittivity": 0.032}, "standard_deviation_between_stacks_ev": 0.746, "with_the_glass_edges_from": {"r2scan": {"electron_barrier_ev": 1.162, "hole_barrier_ev": 2.445}, "hse06": {"electron_barrier_ev": 1.408, "hole_barrier_ev": 3.298}, "dielectric_dependent_pbe0_at_rest": {"electron_barrier_ev": 2.395, "hole_barrier_ev": 5.089}}, "partly_crystallised_but_counted_with_the_rest": {"stacks": "0 of 16", "cells_of_the_glass": "0 of 6"}, "estimate_for_four_sheets": {"how": "No such stack was calculated. Four free sheets' edges are placed by the potentials at their outermost sheet's atoms, in the monolayer's line-up. They are from a 6×6 k-mesh, which can widen the gap by about 0.1 eV.", "electron_barrier_ev": 2.326, "hole_barrier_ev": 4.904, "channel_gap_ev": 1.59}, "definitions": "The barrier for holes is the channel's valence edge less the insulator's, and that for electrons is the insulator's conduction edge less the channel's. By our own rule, the glass's valence edge passes over one filled level for every 20 anions, which in oxides usually puts it 0.2 to 0.7 eV under the highest, and with nitrogen can put it further. Its conduction edge passes over up to as many empty levels that are spread over fewer than ten atoms.", "run_times": ["r²SCAN and HSE06 on the channel in our DFT code, 2 runs (3 to 12 atoms): 24 to 45 s each on 16 vCPUs (AMD EPYC, Intel Xeon).", "melt, quench and vibrations of the glass with PET-MAD, 6 runs (125 atoms): 2,730 to 4,845 s each on 4 vCPUs (AMD EPYC).", "r²SCAN relaxation of the glass in our DFT code, 6 runs (125 atoms): 120 to 436 s each on 16 vCPUs (AMD EPYC, Intel Xeon).", "levels of the glass in our DFT code, once with HSE06 and twice with dielectric-dependent PBE0, 6 runs (125 atoms): 251 to 324 s each on 16 vCPUs (AMD EPYC, Intel Xeon).", "melt and quench of the film with PET-MAD, 16 runs (162 atoms): 988 to 3,281 s each on 4 vCPUs (AMD EPYC, Intel Xeon).", "relaxation of the sheet on the film with PET-MAD and D3, 16 runs (198 atoms): 589 to 755 s each on 4 vCPUs (AMD EPYC).", "r²SCAN+rVV10 relaxation of the stack in our DFT code, 16 runs (198 atoms): 75 to 157 s each on 16 vCPUs (AMD EPYC, Intel Xeon)."]}